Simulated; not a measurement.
{"material": "amorphous Si₆₈H₃₂ at 1.885 g/cm³", "family": "covalent amorphous films", "design": {"base": "Si", "second": "H", "second_percent": 32, "third": null, "third_percent": 0, "fourth": null, "fourth_percent": 0, "packing": 87}, "nominal_atomic_percent": {"H": 32.0, "Si": 68.0}, "method": "One cell of this glass, which learned potentials quenched from the melt and DFT then relaxed. One cell's values scatter about the glass's. Springs hindered gas molecules from forming while it was hot, and where there is Si they also hinder any O from bonding to C or H. The density is an input. So fast a quench leaves far more dangling bonds than a real film has, and the composition may really crystallise or unmix. VASP then calculated the cells in r²SCAN+rVV10 at one k-point, without spin. A cell counts as relaxed if no force is over 0.15 eV/Å. A learned potential proposes how the ions follow a strain or a field, and directions in which it slides are pinned. That can leave one cell's modulus a fifth too high. The moduli are Voigt's averages, an upper bound. Neighbours are counted within 0.4 Å of the sum of their covalent radii but not across four-membered rings, and their means are over the atoms other than hydrogen. The mean bond length averages each kind of bond's median, and leaves out bonds to hydrogen. The formation energy is from the elements' crystals and molecules, whose runs had their own cutoff and k-meshes, with no correction. The electrons' responses are plain r²SCAN's. The spectrum is of independent electrons on a finer mesh, with the empty bands raised by HSE06's shift. The index is at 633 nm, from ε∞ in a finite field, with that spectrum's dispersion. A defect's absorption can pull a cell's index below √ε∞.", "check_against_measurements": {"summary": "Against measurements on deposited films, at their measured densities, this method's mean error, and its root-mean-square error in a change, were: Young's modulus 15% high and 31% (9 cases, and 4 with no value); index 31% high and 76% (10 cases, and 7 with no value); dielectric constant κ 4% low and 23% (13 cases, and 1 with no value). Over amorphous materials of all sorts, they were 1% high and 2% for 50 bond lengths, and 1% high and 13% for 53 coordination numbers. The index did no better than predicting no change. No formation energy or thermal conductivity was compared.", "properties": {"Young's modulus": {"bar": "missed, with an error in a change of 31%, against a bar of 22% and 143% for predicting no change", "least_change_taken_as_resolved": "37%"}, "dielectric constant κ": {"bar": "missed, with an error in a change of 23%, against a bar of 15% and 40% for predicting no change", "least_change_taken_as_resolved": "27%"}, "mean bond length": {"bar": "missed, with an error in a change of 2.7% among films, against a bar of 2% and 22% for predicting no change", "least_change_taken_as_resolved": "4%"}, "mean coordination number": {"bar": "missed, with an error in a change of 13% (15% among films), against a bar of 10% and 69% for predicting no change", "least_change_taken_as_resolved": "17%"}}, "failed": {"refractive index": "an error in a change of 76%, against a bar of 3.5% and 18% for predicting no change"}}, "caution": "Some of these results are doubtful; see the notes after them.", "atoms_in_the_cell": {"H": 42, "Si": 90}, "density_g_per_cm3": 1.885, "mean_coordination": 4.022, "mean_bond_length_angstrom": 2.352, "formation_energy_ev_per_atom": 0.178, "pressure_gpa": -0.024, "failures": ["It gave no elastic constants. They came out unstable, which this method's noise can cause."], "structure_from_the_learned_potential": {"cubic_cell_side_angstrom": 13.131, "positions_angstrom": {"H": [[0.809, 8.193, 2.713], [2.603, 2.924, 12.194], [12.593, 12.884, 5.166], [1.456, 4.368, 10.345], [9.454, 6.689, 12.864], [1.133, 9.969, 0.324], [12.693, 8.816, 8.93], [11.826, 6.453, 5.14], [12.255, 5.941, 2.58], [12.176, 5.777, 7.903], [12.174, 12.094, 0.507], [11.615, 9.851, 13.095], [0.145, 2.622, 0.419], [13.042, 2.789, 3.53], [12.202, 5.626, 11.22], [11.856, 9.787, 5.797], [0.797, 4.579, 3.851], [11.49, 0.069, 2.437], [1.51, 11.221, 1.984], [1.044, 0.842, 10.345], [12.269, 0.917, 8.162], [2.62, 11.084, 11.764], [0.643, 5.765, 13.082], [1.196, 11.513, 8.046], [2.533, 11.905, 5.572], [3.7, 12.6, 7.488], [11.913, 2.965, 7.756], [12.164, 11.959, 10.413], [1.504, 0.394, 7.089], [2.839, 0.997, 0.511], [11.976, 9.843, 3.381], [1.494, 10.145, 4.516], [0.051, 7.218, 5.756], [1.904, 3.167, 1.349], [1.77, 2.434, 4.369], [11.041, 7.798, 1.554], [0.529, 9.803, 11.135], [12.268, 2.098, 10.012], [0.732, 3.548, 6.99], [13.032, 8.079, 12.651], [11.175, 8.159, 11.455], [8.64, 12.479, 3.863]], "Si": [[5.552, 12.193, 4.634], [6.587, 4.864, 7.25], [11.014, 0.17, 7.873], [8.474, 7.682, 0.269], [6.412, 6.561, 13.055], [2.107, 5.239, 3.627], [10.063, 8.336, 10.479], [5.576, 2.969, 8.19], [9.646, 6.171, 9.689], [6.404, 5.147, 11.024], [2.73, 7.167, 9.675], [1.181, 8.441, 8.519], [9.075, 12.557, 10.741], [11.575, 2.992, 3.375], [3.05, 1.683, 4.416], [0.98, 9.036, 12.321], [10.9, 4.896, 11.262], [4.938, 6.356, 6.448], [7.516, 12.417, 1.253], [5.431, 2.462, 4.905], [10.528, 6.875, 5.724], [2.1, 4.084, 7.232], [3.714, 2.481, 6.785], [7.316, 10.405, 7.909], [2.502, 0.674, 10.091], [7.384, 6.176, 9.147], [6.79, 0.749, 5.623], [4.584, 9.816, 1.835], [9.755, 8.211, 2.206], [8.516, 1.417, 2.036], [10.701, 5.622, 7.672], [10.468, 2.222, 5.207], [8.294, 2.066, 4.373], [3.666, 9.781, 6.944], [3.231, 12.494, 4.407], [4.408, 7.895, 8.13], [4.971, 3.387, 1.239], [2.864, 4.289, 1.539], [2.027, 6.143, 0.362], [3.834, 8.236, 3.356], [11.823, 2.434, 0.137], [8.459, 9.418, 11.888], [2.768, 5.74, 5.824], [11.013, 5.126, 2.573], [9.189, 1.775, 10.63], [9.276, 1.747, 8.33], [4.733, 1.72, 2.786], [2.803, 0.622, 7.769], [11.308, 2.599, 11.032], [1.376, 7.572, 6.299], [1.914, 7.218, 2.44], [3.17, 11.604, 10.473], [5.704, 12.89, 12.964], [2.474, 4.896, 9.389], [10.511, 4.381, 0.413], [7.153, 12.276, 9.352], [10.562, 3.336, 7.252], [6.704, 4.87, 1.493], [7.069, 1.08, 7.935], [10.753, 9.074, 6.507], [2.883, 7.709, 11.976], [4.532, 4.017, 10.042], [2.201, 10.543, 8.567], [6.938, 9.356, 4.658], [10.659, 10.305, 2.845], [6.479, 8.428, 9.078], [9.041, 11.491, 12.819], [2.943, 11.487, 2.285], [7.485, 3.084, 11.677], [9.685, 11.655, 4.532], [5.485, 11.65, 10.902], [5.687, 10.569, 6.27], [3.857, 0.139, 1.195], [5.734, 7.354, 4.462], [10.974, 11.71, 9.541], [6.225, 9.448, 11.205], [7.135, 4.05, 5.061], [11.117, 11.065, 0.66], [2.475, 9.162, 5.053], [11.174, 13.127, 5.569], [8.377, 3.424, 0.682], [6.456, 10.914, 2.845], [7.176, 5.771, 3.56], [4.928, 8.443, 12.908], [5.578, 2.016, 12.488], [11.12, 9.486, 8.792], [9.405, 6.458, 3.701], [10.862, 1.319, 1.916], [8.735, 10.105, 6.023], [3.632, 2.323, 11.301]]}}, "structure_relaxed_by_dft": {"cubic_cell_side_angstrom": 13.131, "positions_angstrom": {"H": [[0.791, 8.219, 2.693], [2.603, 2.891, 12.189], [12.535, 12.904, 5.154], [1.494, 4.391, 10.336], [9.464, 6.672, 12.793], [1.222, 9.92, 0.316], [13.126, 7.563, 9.4], [11.817, 6.624, 5.06], [12.256, 5.981, 2.64], [12.195, 5.791, 7.804], [12.195, 12.119, 0.492], [11.624, 9.861, 13.069], [0.131, 2.695, 0.438], [13.005, 2.837, 3.432], [12.257, 5.679, 11.214], [11.772, 9.912, 5.707], [0.813, 4.551, 3.865], [11.462, 0.085, 2.426], [1.473, 11.256, 1.96], [1.063, 0.881, 10.273], [12.236, 1.013, 8.082], [2.624, 11.093, 11.848], [0.623, 5.742, 13.05], [1.07, 11.404, 8.161], [2.483, 11.901, 5.578], [3.873, 12.502, 7.585], [11.845, 3.069, 7.776], [12.043, 12.169, 10.461], [1.627, 0.23, 7.131], [2.861, 0.986, 0.535], [11.906, 9.797, 3.38], [1.476, 10.093, 4.568], [0.057, 6.966, 5.851], [1.913, 3.17, 1.352], [1.677, 2.439, 4.531], [11.026, 7.825, 1.505], [0.479, 9.798, 11.14], [12.251, 2.138, 9.969], [0.76, 3.491, 6.979], [13.041, 8.05, 12.694], [11.173, 8.218, 11.483], [8.617, 12.506, 3.804]], "Si": [[5.509, 12.156, 4.672], [6.634, 4.858, 7.229], [10.967, 0.248, 7.881], [8.493, 7.683, 0.18], [6.41, 6.59, 13.027], [2.106, 5.252, 3.619], [10.205, 8.505, 10.373], [5.603, 2.968, 8.17], [9.725, 6.296, 9.67], [6.41, 5.171, 10.993], [2.914, 7.118, 9.626], [1.109, 8.216, 8.659], [9.03, 12.627, 10.755], [11.528, 3.028, 3.332], [2.959, 1.696, 4.392], [0.977, 9.008, 12.303], [10.939, 4.965, 11.229], [4.958, 6.329, 6.439], [7.51, 12.395, 1.267], [5.434, 2.402, 4.874], [10.532, 7.037, 5.702], [2.141, 4.004, 7.23], [3.752, 2.394, 6.786], [7.319, 10.456, 7.902], [2.526, 0.638, 10.094], [7.458, 6.209, 9.131], [6.798, 0.702, 5.616], [4.552, 9.809, 1.859], [9.72, 8.23, 2.14], [8.496, 1.431, 2.014], [10.705, 5.72, 7.61], [10.463, 2.258, 5.201], [8.284, 2.055, 4.362], [3.586, 9.743, 7.015], [3.188, 12.495, 4.416], [4.512, 7.884, 8.108], [4.976, 3.438, 1.222], [2.86, 4.314, 1.523], [2.003, 6.147, 0.33], [3.783, 8.217, 3.371], [11.822, 2.464, 0.112], [8.512, 9.446, 11.82], [2.79, 5.684, 5.83], [10.992, 5.189, 2.563], [9.18, 1.832, 10.633], [9.247, 1.833, 8.325], [4.617, 1.799, 2.769], [2.927, 0.507, 7.796], [11.311, 2.658, 10.999], [1.347, 7.454, 6.386], [1.871, 7.22, 2.414], [3.116, 11.539, 10.506], [5.712, 12.875, 12.966], [2.538, 4.86, 9.372], [10.531, 4.429, 0.393], [7.124, 12.307, 9.367], [10.502, 3.433, 7.234], [6.72, 4.91, 1.479], [7.07, 1.091, 7.926], [10.76, 9.214, 6.568], [2.895, 7.68, 11.93], [4.569, 3.968, 10.036], [2.046, 10.396, 8.669], [6.865, 9.375, 4.7], [10.623, 10.317, 2.807], [6.55, 8.461, 9.056], [9.045, 11.518, 12.81], [2.906, 11.487, 2.291], [7.497, 3.127, 11.683], [9.632, 11.665, 4.503], [5.45, 11.653, 10.895], [5.606, 10.56, 6.337], [3.884, 0.131, 1.222], [5.71, 7.352, 4.45], [10.912, 11.783, 9.545], [6.255, 9.471, 11.197], [7.106, 4.044, 5.021], [11.135, 11.085, 0.633], [2.41, 9.072, 5.124], [11.117, 0.013, 5.572], [8.391, 3.469, 0.686], [6.419, 10.906, 2.863], [7.181, 5.799, 3.548], [4.91, 8.464, 12.898], [5.609, 2.014, 12.497], [11.43, 9.647, 8.778], [9.392, 6.529, 3.706], [10.842, 1.327, 1.877], [8.697, 10.118, 6.014], [3.653, 2.289, 11.313]]}}, "notes_on_the_results": {"known_limit": "A later test found that the cells of amorphous Si₆₈H₃₂ at 1.885 g/cm³ (a packing of 87) have partly unmixed. On average, Si is 88% of the atoms in a cell's richer half and 51% in the other, where a random mix would give about 75% and 61%. The means over the cells may therefore depend on their size, and needn't be a uniform film's. "}, "run_times": ["melt and quenches on learned NEPs in LAMMPS, and an anneal on PET-MAD-S 1.6, 6 runs (131 to 132 atoms): 3,021 to 3,714 s each on 4 vCPUs (Intel Xeon).", "r²SCAN+rVV10 relaxation in VASP, 6 runs (131 to 132 atoms): 345 to 877 s each on 16 vCPUs (AMD EPYC, Intel Xeon).", "r²SCAN response to a field in VASP, with no result, 3 runs: 47 to 68 s each on 16 vCPUs (AMD EPYC, Intel Xeon).", "r²SCAN+rVV10 elastic constants in VASP, 5 runs (131 atoms): 547 to 1,745 s each on 16 vCPUs (AMD EPYC, Intel Xeon).", "HSE06 levels in VASP, 4 runs (131 atoms): 91 to 720 s each on 16 vCPUs (AMD EPYC).", "r²SCAN optical spectrum in VASP, 4 runs (131 atoms): 366 to 469 s each on 16 vCPUs (AMD EPYC, Intel Xeon).", "r²SCAN response to a field in VASP (131 atoms): 1,344 s on 16 vCPUs (AMD EPYC).", "r²SCAN response to a field in VASP (again, by damped steps, as the Born charges had missed their sum rule) (131 atoms): 1,950 s on 16 vCPUs (Intel Xeon).", "r²SCAN+rVV10 force constants in VASP (131 atoms): 376 s on 16 vCPUs (Intel Xeon).", "r²SCAN+rVV10 elastic constants in VASP, with no result: 596 s on 16 vCPUs (Intel Xeon)."]}